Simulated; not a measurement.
{"formula": "NaBa3Eu3Si6O20", "space_group": "Ama2", "property": "effective masses", "method": {"name": "r²SCAN without spin–orbit coupling or phonons, as the bare bands' conductivity masses, averaged over each edge's carriers at 300 K", "program": "The DFT code and BoltzTraP2 26.3.1"}, "notes": ["A carrier's mass is the harmonic mean over directions.", "The distance to the next band is the least at one k-point, among the states within 0.1 eV of the edge.", "A density-of-states mass is that of one band with both spins which would hold as many carriers.", "Spin–orbit coupling on its heavy atoms can change the masses markedly.", "The moments are held in their order, which a real crystal may have lost at 300 K. Another order, even of nearly the same energy, can halve or double a heavy mass.", "Values are capped at 50 mₑ. A heavier mass is only rough, and the interpolation's noise can make it far too light.", "Coordinates of k are in the reciprocal axes of the conventional cell.", "The remaining notes are on the crystal's structure and ground state.", "r²SCAN puts Eu's filled 4f levels too high, which narrows the gap of a compound of divalent Eu or closes it, and its volume can be 5% too small. It also binds trivalent Eu too weakly, by about 0.6 eV for each Eu atom beyond its usual error, in our test against measurement.", "Beside the open 4f shell of trivalent Ce, Eu or Yb, the gap in r²SCAN usually opens at the 4f levels, and was 4 to 8 times too narrow in our tests on five oxides.", "r²SCAN can choose the wrong magnetic order, or give one to a crystal that really has none."], "caution": "Some of these results are doubtful; see the notes after them.", "values": {"electron_mass_mₑ": "over 50", "electron_masses_by_direction_mₑ": {"along c": 42, "along a": "over 50", "along b": "over 50"}, "electron_density_of_states_mass_mₑ": 11, "effective_density_of_conduction_states_at_300_K_per_cm3": 8.7e+20, "conduction_bottom_at": "zone-boundary point k = (0, 0.5, 0.5)", "distance_to_the_next_conduction_band_of_its_spin_eV": 0.0, "distance_to_the_conduction_bottom_of_the_other_spin_eV": 3.87, "hole_mass_mₑ": 24, "hole_masses_by_direction_mₑ": {"along a": 10, "along c": 44, "along b": "over 50"}, "hole_density_of_states_mass_mₑ": 7.2, "effective_density_of_valence_states_at_300_K_per_cm3": 4.8e+20, "valence_top_at": "Γ", "distance_to_the_next_valence_band_of_its_spin_eV": 0.0, "distance_to_the_valence_top_of_the_other_spin_eV": 0.66}, "structure": {"cell": {"a": 14.785, "b": 23.981, "c": 5.559}, "sites": [["Na", "4b", 0.25, 0.1121, -0.0034], ["Ba", "4b", 0.25, 0.4186, 0.073], ["Ba", "8c", 0.1133, 0.2564, 0.0696], ["Eu", "4a", 0, 0, 0.6482], ["Eu", "8c", 0.0321, 0.3894, 0.6422], ["Si", "4b", 0.25, 0.1891, 0.5465], ["Si", "4b", 0.25, 0.3194, 0.6042], ["Si", "8c", 0.057, 0.151, 0.6033], ["Si", "8c", 0.1401, 0.5007, 0.5855], ["O", "4b", 0.25, 0.0147, 0.0831], ["O", "4b", 0.25, 0.19, 0.2617], ["O", "4b", 0.25, 0.251, 0.6766], ["O", "4b", 0.25, 0.3235, 0.3161], ["O", "8c", 0.0018, 0.1728, 0.8363], ["O", "8c", 0.0318, 0.1891, 0.3714], ["O", "8c", 0.0327, 0.0887, 0.5161], ["O", "8c", 0.0863, 0.0557, 0], ["O", "8c", 0.1106, 0.4741, 0.8412], ["O", "8c", 0.1164, 0.4528, 0.3842], ["O", "8c", 0.1625, 0.3445, 0.745], ["O", "8c", 0.1651, 0.157, 0.6752]], "relaxed_in": "r²SCAN", "starting_structure": "a measured one from the Crystallography Open Database"}, "ground_state": {"method": "r²SCAN", "program": "dft", "energy_above_hull_meV_per_atom": 0, "magnetic_order": "ferromagnetic", "kind_of_order_is_decided_in_this_method": false}, "notes_on_the_results": {"notes": ["Electrons, whose edge lies at the zone-boundary point k = (0, 0.5, 0.5): 42.3 mₑ along c, 170 along a and 25000 along b, with a harmonic mean of 100. Their density-of-states mass, that of one band with both spins which would hold as many carriers as all their valleys do, is 10.6 mₑ. At the edge's own wavevector, the next band of its spin lies 0.02 eV higher. Among the states within 0.1 eV of the edge, that vertical distance falls to zero. The other spin's edge lies about 3.87 eV higher.", "Holes, whose edge lies at Γ: 9.97 mₑ along a, 44.5 along c and 280 along b, with a harmonic mean of 23.7. Their density-of-states mass, that of one band with both spins which would hold as many carriers as all their valleys do, is 7.19 mₑ. At the edge's own wavevector, the next band of its spin lies 0.06 eV lower. Among the states within 0.1 eV of the edge, that vertical distance falls to zero. The other spin's edge lies about 0.66 eV lower.", "HSE06 puts the valence top at zone-boundary point k = (0, 0.5, 0.5), so the holes' masses may differ from these.", "The gap of these bands, 0.46 eV, is well under HSE06's, 3.50, so their edges may be other states than the real ones, or have other shapes.", "The interpolation failed our checks on a uniform k-mesh of 81 points, so these masses are from one of 192, with any finer points near the band edges.", "The remaining notes are on the crystal's structure and ground state.", "Its Eu has a moment of about 6 μB, which marks it as trivalent, or nearly so. The real trivalent ion has no moment in its ground state, since its orbital moment, which is left out here, cancels its spin. r²SCAN also puts its one empty majority-spin 4f level at or just above the Fermi level, which closes any real gap or makes it far too narrow.", "The magnetic order is undecided, since the lowest states are too close to rank with confidence."], "on_the_method": {"known_error": "We have no test on magnets or on bands as narrow as its electrons' and holes', whose masses depend strongly on the functional, and whose real carriers often hop as small polarons."}}, "run_times": {"this_property": ["r²SCAN single point with band energies, 17 runs (66 atoms, 40 k-points, spin-polarised): from 98 s (bands at 1 k-point) to 10 min (bands at 160 k-points) on 16 vCPUs, summing to 1.8 h.", "BoltzTraP2, band interpolation and Boltzmann transport, 2 runs (66 atoms, 20 bands): 3 s (60 irreducible k-points) and 6 s (400 irreducible k-points) on 4 vCPUs (AMD EPYC).", "Together these used 28 vCPU-hours."]}}